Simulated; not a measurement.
{"material": "amorphous SiO₂/largely crystalline HfO₂ with an oxide layer of 75% Ta and 25% Lu", "family": "dipole layers between amorphous silica and largely crystalline hafnia", "design": {"dopant": "Lu", "codopant": "Ta", "share": 75}, "added_cations_1e14_per_cm2": {"Lu": 1.81, "Ta": 5.44}, "method": "Learned potentials made this structure. NEP89 quenched the two films, and PET-MAD relaxed them, and then, with every mass set to 25 u, melted the middle of the stack at 5000 K, held it at 3200 K for 4.5 ps, cooled it to 1400 K in 9 ps and then to 100 K, and relaxed it. r²SCAN at 500 eV (PAW, Γ point, dipole correction) then relaxed it for up to 12 steps, towards 0.12 eV/Å. Atoms tagged 0 stayed where the potentials put them, and those tagged 2 moved as one body. The undoped stacks' and crystalline oxides' values were calculated beforehand in the DFT code, with the same PAW files. A threshold shift is the vacuum step of a blank, which is the same stack with a layer of HfO₂, less this stack's.", "check_against_measurements": "This method missed its check: for six elements, differences between mean shifts were 0.32 V off, where 0.25 was allowed and predicting no change gives 0.44. That supports a large change's direction, and not its size. The other quantities are unchecked. No measured shift was compared for Lu.", "limits": "There is no silicon channel, gate metal or fixed charge, and the layer was put at the interface by hand. The potentials have no explicit long-range electrostatics. PET-MAD's energies favour large dipoles more than r²SCAN's do, so it probably exaggerates differences between layers. The slab's free faces can set its gap. The melt's height is fixed by an assumed volume for each oxide, which the added thickness mostly repeats.", "note": "This is one small glass. Its step scatters from glass to glass by 0.6 to 1.2 V, depending on the layer, so only the mean of many is a prediction. A state's shares are as the DFT code divides it among the atoms, and another division would give other shares.", "zero_of_the_shifts": "The blank only adds HfO₂ to HfO₂, which should shift nothing, yet its vacuum step lies 0.26 ± 0.05 V from that of the stack with no layer, for an unknown cause. So the zero of these shifts is unsure by about that much, and those from the blank were mostly more negative than the measured ones.", "threshold_shift_of_all_cells_V": {"mean": 0.035, "standard_error": 0.078, "cells": 127, "mean_from_the_stack_with_no_layer": 0.296}, "r2SCAN": {"vacuum_step_hafnia_less_silica_eV": -1.673, "slab_gap_eV": 3.705, "highest_filled_state_shares": {"Si": 0.03, "O": 0.85, "Hf": 0.0, "Ta": 0.0, "Lu": 0.11}, "lowest_empty_state_shares": {"Si": 0.01, "O": 0.36, "Hf": 0.03, "Ta": 0.6, "Lu": 0.01}, "threshold_shift_V": 0.255, "largest_force_left_eV_per_angstrom": 0.093, "dopants": {"Lu": {"effective_coordination_number": 5.6, "oxygen_bond_angstrom": 2.225, "share_of_its_oxygens_on_Si": 0.67, "share_of_its_oxygens_on_Hf": 0.17}, "Ta": {"effective_coordination_number": 5.78, "oxygen_bond_angstrom": 1.98, "share_of_its_oxygens_on_Si": 0.31, "share_of_its_oxygens_on_Hf": 0.48}}, "Si_O_Si_bridges": 41, "oxygens_on_one_Si": 14, "O_O_bonds": 0}, "structure_from_the_learned_potentials": {"cell_angstrom": [10.5, 10.5, 29.0], "elements": "Si O O Si Si Si Si O O Si Si O Si O O O O O O Si O O Si O O O O Si O Si O Si O O O O O O Si O O O Si O Si O Si Si O Si O Si Si O O Si O O O O O O O Si O Si O O O O O O O O O Hf Hf Hf O O O Hf O Hf O Hf O Hf Hf Hf O O O Hf O O Hf Hf O O Hf Hf O O O Hf O O Hf O O Hf O O O O O Hf Hf O O Hf O O Hf O O Hf Hf O O O O O O O O O O O Hf O O O Ta O Ta O Lu O O Ta Ta O O O O O O Lu O O Ta O O O Ta O O O", "tags": "00011000001101010111011001100101111101110100111110001101111001001010101012121222221222212211211211212121112211121121212211221222211121121121112211111111111111111111111111", "positions_angstrom": [[0.76, 0.581, 5.722], [4.452, 4.374, 7.888], [8.65, 3.185, 6.612], [3.875, 2.989, 13.434], [9.773, 4.323, 10.435], [4.683, 7.5, 6.422], [5.706, 1.906, 5.815], [0.191, 9.733, 6.429], [2.17, 0.05, 5.07], [8.631, 1.666, 6.022], [6.475, 6.771, 10.48], [5.064, 7.538, 10.242], [9.533, 9.768, 7.572], [8.864, 3.217, 11.253], [4.379, 6.017, 5.809], [0.808, 4.014, 10.803], [1.183, 1.844, 6.648], [4.442, 10.177, 15.286], [6.062, 5.378, 11.192], [8.906, 1.956, 12.305], [5.341, 3.475, 5.55], [5.21, 9.839, 9.137], [5.819, 5.426, 12.814], [3.704, 10.429, 7.325], [3.813, 7.754, 7.778], [10.455, 9.637, 14.2], [9.379, 5.817, 10.929], [9.352, 4.511, 7.215], [2.787, 3.875, 5.912], [2.262, 4.393, 11.413], [4.206, 8.718, 5.432], [9.056, 7.17, 11.733], [10.085, 10.038, 9.108], [9.552, 6.953, 13.284], [10.223, 2.091, 13.281], [7.656, 1.913, 13.413], [7.197, 1.58, 5.272], [9.764, 8.486, 11.148], [3.584, 3.417, 8.955], [7.469, 7.501, 11.54], [8.646, 0.603, 7.265], [4.958, 4.138, 13.233], [1.56, 3.396, 6.859], [2.054, 3.38, 8.404], [4.167, 8.516, 9.218], [7.136, 7.578, 14.757], [1.149, 9.977, 13.098], [3.934, 0.148, 13.836], [2.906, 8.73, 10.138], [7.62, 7.162, 7.57], [9.89, 1.242, 5.029], [4.726, 0.668, 8.355], [7.387, 1.174, 14.876], [4.555, 1.528, 13.243], [8.622, 8.436, 7.568], [9.983, 10.036, 10.734], [7.188, 6.695, 9.047], [4.048, 1.859, 9.252], [5.117, 6.841, 13.214], [9.582, 4.357, 8.811], [0.354, 4.46, 6.58], [0.819, 10.447, 11.591], [4.675, 0.869, 5.095], [4.265, 4.461, 6.264], [8.898, 0.602, 11.36], [3.661, 10.243, 5.7], [3.49, 4.162, 10.357], [8.454, 5.859, 6.986], [2.365, 5.887, 11.896], [5.608, 1.663, 7.432], [6.419, 1.743, 16.057], [6.298, 7.531, 6.684], [1.965, 3.309, 18.552], [6.495, 1.601, 23.968], [4.826, 8.616, 20.313], [5.057, 1.6, 22.443], [6.119, 1.54, 18.042], [10.313, 5.096, 22.438], [6.17, 10.349, 22.156], [8.94, 5.094, 23.907], [3.644, 6.856, 21.963], [10.307, 1.6, 22.44], [9.909, 3.376, 18.383], [5.055, 8.601, 22.448], [3.642, 10.353, 21.96], [7.643, 10.348, 23.541], [8.902, 3.34, 21.955], [3.478, 6.785, 19.882], [7.645, 6.848, 23.541], [7.646, 3.345, 23.539], [4.922, 7.039, 18.428], [6.0, 8.65, 16.657], [3.684, 8.605, 23.92], [10.21, 2.568, 15.193], [7.539, 5.273, 19.83], [8.896, 6.85, 21.956], [3.431, 10.383, 19.856], [8.699, 10.362, 19.772], [1.243, 8.6, 23.968], [9.967, 5.103, 20.339], [2.393, 6.85, 23.545], [8.462, 3.379, 19.775], [6.178, 3.348, 22.147], [10.032, 1.512, 20.25], [10.199, 6.843, 18.427], [3.517, 3.239, 19.916], [0.929, 3.348, 22.148], [6.501, 5.096, 23.968], [0.816, 1.513, 18.63], [10.052, 10.248, 18.202], [7.455, 8.702, 20.108], [2.394, 3.348, 23.542], [7.445, 7.207, 18.191], [2.315, 8.549, 20.009], [0.922, 6.85, 22.155], [1.325, 8.133, 16.317], [0.92, 10.351, 22.154], [8.736, 6.956, 19.83], [2.39, 10.351, 23.544], [8.936, 8.6, 23.911], [1.459, 4.823, 16.664], [6.234, 5.414, 18.265], [3.686, 1.6, 23.917], [3.651, 3.346, 21.959], [0.748, 5.06, 18.748], [6.17, 6.851, 22.157], [1.249, 5.097, 23.968], [10.307, 8.601, 22.44], [5.062, 5.097, 22.444], [2.238, 5.15, 20.134], [7.08, 10.089, 14.643], [10.077, 8.646, 20.248], [8.892, 10.351, 21.954], [4.794, 4.989, 20.067], [4.794, 1.658, 20.302], [6.496, 8.599, 23.971], [2.235, 1.542, 20.156], [1.229, 2.131, 16.468], [1.243, 1.603, 23.969], [7.532, 1.533, 19.693], [0.924, 8.623, 18.53], [2.214, 6.807, 18.201], [3.689, 5.099, 23.913], [8.936, 1.595, 23.914], [2.581, 6.494, 16.282], [4.012, 7.416, 15.501], [0.398, 7.721, 14.565], [1.632, 6.282, 14.625], [3.38, 7.66, 11.929], [1.693, 8.418, 13.108], [7.416, 10.152, 18.037], [2.893, 3.394, 16.73], [5.412, 8.471, 14.762], [2.049, 10.377, 18.298], [2.322, 0.381, 13.72], [3.92, 5.047, 16.867], [7.269, 5.218, 13.514], [7.032, 5.313, 16.387], [6.779, 3.44, 18.395], [8.1, 9.054, 16.213], [4.922, 10.32, 18.454], [2.551, 3.274, 12.577], [6.049, 8.685, 18.666], [4.495, 9.301, 13.064], [9.412, 7.292, 15.776], [8.866, 1.223, 15.662], [8.16, 5.832, 15.049], [4.213, 2.567, 17.887], [3.373, 3.002, 14.987], [9.408, 4.37, 15.176]]}, "structure_after_r2SCAN": {"cell_angstrom": [10.5, 10.5, 29.0], "elements": "Si O O Si Si Si Si O O Si Si O Si O O O O O O Si O O Si O O O O Si O Si O Si O O O O O O Si O O O Si O Si O Si Si O Si O Si Si O O Si O O O O O O O Si O Si O O O O O O O O O Hf Hf Hf O O O Hf O Hf O Hf O Hf Hf Hf O O O Hf O O Hf Hf O O Hf Hf O O O Hf O O Hf O O Hf O O O O O Hf Hf O O Hf O O Hf O O Hf Hf O O O O O O O O O O O Hf O O O Ta O Ta O Lu O O Ta Ta O O O O O O Lu O O Ta O O O Ta O O O", "tags": "00011000001101010111011001100101111101110100111110001101111001001010101012121222221222212211211211212121112211121121212211221222211121121121112211111111111111111111111111", "positions_angstrom": [[0.76, 0.581, 5.722], [4.452, 4.374, 7.888], [8.65, 3.185, 6.612], [3.912, 2.974, 13.282], [9.786, 4.422, 10.409], [4.683, 7.5, 6.422], [5.706, 1.906, 5.815], [0.191, 9.733, 6.429], [2.17, 0.05, 5.07], [8.631, 1.666, 6.022], [6.451, 6.786, 10.442], [5.043, 7.553, 10.21], [9.533, 9.768, 7.572], [8.833, 3.384, 11.239], [4.379, 6.017, 5.809], [0.799, 4.046, 10.778], [1.183, 1.844, 6.648], [4.519, 10.249, 15.11], [6.05, 5.376, 11.11], [8.888, 2.106, 12.244], [5.341, 3.475, 5.55], [5.229, 9.838, 9.118], [5.83, 5.436, 12.73], [3.704, 10.429, 7.325], [3.813, 7.754, 7.778], [10.441, 9.705, 14.132], [9.454, 5.957, 10.815], [9.352, 4.511, 7.215], [2.787, 3.875, 5.912], [2.251, 4.426, 11.368], [4.206, 8.718, 5.432], [9.048, 7.247, 11.676], [10.082, 10.072, 9.094], [9.566, 6.965, 13.209], [10.182, 2.215, 13.254], [7.608, 2.1, 13.302], [7.197, 1.58, 5.272], [9.697, 8.628, 11.185], [3.586, 3.412, 8.947], [7.452, 7.516, 11.49], [8.646, 0.603, 7.265], [4.971, 4.157, 13.163], [1.56, 3.396, 6.859], [2.054, 3.38, 8.404], [4.16, 8.543, 9.188], [7.248, 7.74, 14.484], [1.135, 10.065, 13.028], [3.966, 0.188, 13.669], [2.89, 8.775, 10.09], [7.62, 7.162, 7.57], [9.89, 1.242, 5.029], [4.726, 0.668, 8.355], [7.328, 1.312, 14.716], [4.567, 1.527, 12.961], [8.622, 8.436, 7.568], [9.951, 10.151, 10.708], [7.176, 6.69, 9.028], [4.04, 1.854, 9.249], [5.129, 6.856, 13.124], [9.582, 4.357, 8.811], [0.354, 4.46, 6.58], [0.793, 10.572, 11.541], [4.675, 0.869, 5.095], [4.265, 4.461, 6.264], [8.886, 0.754, 11.298], [3.661, 10.243, 5.7], [3.497, 4.165, 10.346], [8.454, 5.859, 6.986], [2.334, 5.932, 11.808], [5.608, 1.663, 7.432], [6.373, 1.83, 15.908], [6.298, 7.531, 6.684], [2.03, 3.308, 18.334], [6.626, 1.607, 23.714], [4.949, 8.61, 20.062], [5.188, 1.606, 22.188], [6.192, 1.572, 17.921], [10.443, 5.101, 22.184], [6.3, 10.355, 21.901], [9.07, 5.1, 23.652], [3.774, 6.861, 21.708], [10.438, 1.605, 22.185], [9.981, 3.388, 18.064], [5.185, 8.607, 22.194], [3.772, 10.359, 21.706], [7.773, 10.354, 23.286], [9.032, 3.346, 21.7], [3.589, 6.801, 19.623], [7.776, 6.853, 23.286], [7.776, 3.35, 23.284], [5.002, 7.051, 18.159], [6.17, 8.704, 16.437], [3.814, 8.611, 23.666], [10.172, 2.691, 15.16], [7.665, 5.259, 19.662], [9.026, 6.856, 21.701], [3.538, 10.372, 19.604], [8.809, 10.381, 19.522], [1.374, 8.606, 23.713], [10.1, 5.073, 20.086], [2.523, 6.856, 23.29], [8.595, 3.386, 19.525], [6.309, 3.354, 21.893], [10.152, 1.534, 19.988], [10.295, 6.838, 18.203], [3.595, 3.256, 19.674], [1.059, 3.353, 21.893], [6.631, 5.102, 23.714], [0.934, 1.496, 18.378], [10.141, 10.244, 17.927], [7.575, 8.741, 19.864], [2.525, 3.353, 23.287], [7.512, 7.16, 18.052], [2.428, 8.541, 19.751], [1.052, 6.855, 21.9], [1.386, 8.173, 16.137], [1.05, 10.356, 21.9], [8.843, 6.96, 19.6], [2.521, 10.357, 23.29], [9.066, 8.606, 23.656], [1.524, 4.797, 16.412], [6.339, 5.416, 18.106], [3.816, 1.606, 23.662], [3.781, 3.352, 21.704], [0.849, 5.063, 18.488], [6.301, 6.856, 21.902], [1.379, 5.103, 23.713], [10.437, 8.606, 22.186], [5.192, 5.103, 22.189], [2.359, 5.154, 19.875], [7.07, 10.239, 14.384], [10.193, 8.665, 20.0], [9.022, 10.356, 21.699], [4.913, 5.002, 19.819], [4.929, 1.674, 20.033], [6.626, 8.605, 23.716], [2.36, 1.539, 19.909], [1.268, 2.12, 16.27], [1.374, 1.609, 23.714], [7.638, 1.551, 19.518], [1.013, 8.625, 18.281], [2.302, 6.79, 17.957], [3.82, 5.104, 23.658], [9.066, 1.6, 23.659], [2.696, 6.496, 16.054], [4.083, 7.533, 15.384], [0.44, 7.773, 14.451], [1.702, 6.348, 14.431], [3.365, 7.69, 11.859], [1.664, 8.503, 12.982], [7.512, 10.22, 17.816], [2.954, 3.38, 16.512], [5.498, 8.548, 14.57], [2.154, 10.371, 18.058], [2.351, 0.416, 13.637], [3.973, 5.042, 16.544], [7.298, 5.269, 13.388], [6.995, 5.448, 16.177], [6.942, 3.461, 18.161], [8.273, 9.329, 15.898], [5.013, 10.321, 18.22], [2.533, 3.332, 12.553], [6.172, 8.69, 18.41], [4.509, 9.334, 12.903], [9.433, 7.426, 15.662], [8.813, 1.292, 15.523], [8.18, 5.968, 14.892], [4.304, 2.643, 17.712], [3.501, 2.832, 14.847], [9.422, 4.512, 15.086]]}, "run_times": ["melt and quench of 2 cells with the learned potential PET-MAD, 64 runs (170 atoms): 3,289 to 6,056 s each on 4 vCPUs (AMD EPYC, Intel Xeon).", "r²SCAN relaxation, 127 runs (170 atoms): 133 to 1,243 s each on 16 vCPUs (AMD EPYC, Intel Xeon).", "HSE06 single point, 4 runs (170 atoms): 658 to 1,104 s each on 16 vCPUs (AMD EPYC, Intel Xeon)."]}